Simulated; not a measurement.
{"series": "on bare Ir(111): MF₆ dissociates at its bond to F", "what_changes": "the central atom M", "about": "These values are gathered from the members' own records, and the series may have further members that aren't given here. A pair of members is compared in the methods that have both. The methods disagree on it if two put it in opposite orders, each by more than any stated margin, and it's otherwise too close to tell if one is within that margin. Signs are counted likewise. A percentage is null where the mean size is within the margin. Agreement between methods doesn't show that they're right.", "quantities": [{"quantity": "the barrier from the lowest earlier minimum on the surface to the saddle, in eV"}, {"quantity": "the largest rise on the whole way from the reactants to the products, any desorption included, in eV"}, {"quantity": "the saddle's energy from the gas, in eV"}, {"quantity": "the adsorption energy, in eV", "methods_and_checks": ["Plane-wave PAW DFT on slabs in the DFT code, with no zero-point terms. A learned potential proposed the structures, r²SCAN+rVV10 converged them, and any other method is a single point on those. This sort of step missed our check against measurements. Against 10 barriers from the gas to the dissociation of H₂, CH₄ and NH₃ on elemental metals, derived from experiments, r²SCAN+rVV10 was off by 0.34 eV on average (55% of their mean size), and too low in 9. Of 24 differences over 0.3 eV between those cases, r²SCAN+rVV10 had the right sign in 24, and was off by 0.26 eV (35%) on average. Most of the references are for a rigid face, where ours relaxes. That of H₂ on Ru is on the way in from the gas, where ours is a later saddle. No precursor was checked. RPBE has no dispersion term, so can put a state that dispersion binds, as it does a large adsorbed molecule, far too high. The methods' agreement is therefore also counted without it."], "members": [{"member": "Mo", "note": "Its own record lists a doubt.", "r²SCAN+rVV10": -1.14, "rev-vdW-DF2": -0.45, "RPBE": 0.52}, {"member": "W", "note": "Its own record lists a doubt.", "r²SCAN+rVV10": -0.45, "rev-vdW-DF2": -0.25, "RPBE": 0.34}], "agreement": {"margin": 0.03, "all methods but RPBE": {"on_each_member's_sign": {"agree": 2, "disagree": 0}, "on_each_pair's_order": {"agree": 1, "disagree": 0}}, "all methods": {"on_each_member's_sign": {"agree": 0, "disagree": 2}, "on_each_pair's_order": {"agree": 0, "disagree": 1}}, "rev-vdW-DF2 against r²SCAN+rVV10": {"on_each_member's_sign": {"agree": 2, "disagree": 0}, "on_each_pair's_order": {"agree": 1, "disagree": 0}, "mean_difference": 0.445, "mean_absolute_difference_as_percent_of_the_mean_size": 56.0, "mean_absolute_difference_in_changes_between_members_as_percent_of_their_mean_size": 71.0}, "RPBE against r²SCAN+rVV10": {"on_each_member's_sign": {"agree": 0, "disagree": 2}, "on_each_pair's_order": {"agree": 0, "disagree": 1}, "mean_difference": 1.23, "mean_absolute_difference_as_percent_of_the_mean_size": 154.1, "mean_absolute_difference_in_changes_between_members_as_percent_of_their_mean_size": 126.1}}}, {"quantity": "the reaction energy, in eV", "methods_and_checks": ["Plane-wave PAW DFT on slabs in the DFT code, with no zero-point terms. A learned potential proposed the structures, r²SCAN+rVV10 converged them, and any other method is a single point on those. This sort of step missed our check against measurements. Against 10 barriers from the gas to the dissociation of H₂, CH₄ and NH₃ on elemental metals, derived from experiments, r²SCAN+rVV10 was off by 0.34 eV on average (55% of their mean size), and too low in 9. Of 24 differences over 0.3 eV between those cases, r²SCAN+rVV10 had the right sign in 24, and was off by 0.26 eV (35%) on average. Most of the references are for a rigid face, where ours relaxes. That of H₂ on Ru is on the way in from the gas, where ours is a later saddle. No precursor was checked. RPBE has no dispersion term, so can put a state that dispersion binds, as it does a large adsorbed molecule, far too high. The methods' agreement is therefore also counted without it."], "members": [{"member": "Mo", "note": "Its own record lists a doubt.", "r²SCAN+rVV10": -0.9, "rev-vdW-DF2": -0.28, "RPBE": 0.96}, {"member": "W", "note": "Its own record lists a doubt.", "rev-vdW-DF2": 0.38, "RPBE": 1.57}]}]}